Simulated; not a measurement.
{"formula": "Ag3ReBr8", "space_group": "C222", "property": "band gap", "method": {"name": "HSE06, without phonons or spin–orbit coupling", "program": "dft", "known_error": "In our tests HSE06 left no gap in two magnets that are measured to have one of about 1 eV or more."}, "notes": ["The calculation keeps the crystal's symmetry, so it could miss a gap that needs orbitals or charges to order, or atoms to pair.", "Spin–orbit coupling, which is left out, can open a gap in a partly filled 4d or 5d shell.", "The remaining notes are on the crystal's structure and ground state.", "Without a U, r²SCAN+rVV10 can turn an insulating oxide or halide with moments into a metal.", "The magnetic orders were compared without spin–orbit coupling, which is strong on Re, and can change which is lowest.", "r²SCAN+rVV10 can give a metal moments that are too large, or that the real one lacks, and can choose the wrong order."], "structure": {"cell": {"a": 7.439, "b": 11.121, "c": 8.101}, "sites": [["Ag", "2a", 0, 0, 0], ["Ag", "4k", 0.25, 0.25, 0.7621], ["Re", "2d", 0, 0, 0.5], ["Br", "4g", 0, 0.2381, 0], ["Br", "4h", 0, 0.2271, 0.5], ["Br", "8l", 0.2417, -0.0048, 0.7159]], "relaxed_in": "r²SCAN+rVV10", "starting_structure": "a calculated one from the Alexandria database"}, "values": {"band_gap_eV": 0.0}, "ground_state": {"method": "r²SCAN+rVV10", "program": "dft", "energy_above_hull_meV_per_atom": 19, "band_gap_eV": 0.0, "band_gap_with_spin_orbit_eV": 0.0, "magnetic_order": "antiferromagnetic"}, "notes_on_the_results": {"notes": ["The remaining notes are on the crystal's structure and ground state.", "The ground state's Fermi level lies about 0.5 eV below a gap of about 0.6 eV, with 2 holes between them for every 24 atoms."]}, "run_times": {"this_property": ["HSE06 single point with band energies, 2 runs (24 atoms, 24 k-points, bands at 8 k-points, spin-polarised): 19 to 24 min each on 32 vCPUs (Intel Xeon).", "PBEsol+U single point, 6 runs (24 atoms, 4 k-points, spin-polarised): 16 to 38 s each on 4 vCPUs (Intel Xeon), summing to 2.7 min.", "PBEsol+U search for the lowest filling of the orbitals (24 atoms, 4 k-points, spin-polarised, light settings): 77 s on 4 vCPUs (Intel Xeon).", "Together these used 23 vCPU-hours."]}}